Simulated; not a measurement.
{"material": "amorphous Zn₆₆Al₃₄ oxide", "family": "amorphous oxide semiconductors", "design": {"base": "Zn", "second": "Al", "second_percent": 34, "third": null, "third_percent": 0, "fourth": null, "fourth_percent": 0}, "nominal_atomic_percent": {"Al": 15.67, "O": 53.92, "Zn": 30.41}, "method": "One cell of this glass, which learned potentials quenched from the melt and DFT then relaxed. One cell's values scatter about the glass's. Springs kept the hot anions from pairing. So fast a quench leaves more disorder than a real glass has, and the composition may really crystallise or unmix. VASP then calculated the cells in r²SCAN+rVV10 at one k-point, without spin. A learned potential proposes how the ions follow a strain or a field, and directions in which it slides are pinned. That can leave one cell's modulus a fifth too high. The moduli are Voigt's averages, an upper bound. Neighbours are counted within 1.32 times the cation's usual distance to its three nearest anions, and their means are over the cations. The mean bond length averages each kind of bond's median. The formation energy is from the elements' crystals and molecules, with no correction. The electrons' responses are plain r²SCAN's. The spectrum is of independent electrons on a finer mesh, with the empty bands raised by HSE06's shift. Tauc's line is fitted where α is 30,000 to 200,000 per cm, and no gap is given where it ends well below the cells' lowest transitions. The index is at 633 nm, from ε∞ in a finite field, with that spectrum's dispersion.", "check_against_measurements": {"summary": "Against measurements on dense films and bulk glasses of oxides and oxynitrides, this method's mean error, and its root-mean-square error in a change, were: density 1% low and 5% (45 cases); Young's modulus 18% low and 21% (29 cases); index 1% high and 3% (34 cases); dielectric constant κ 3% low and 37% (76 cases); Tauc gap 13% low and 23% (31 cases, and 1 with no value). Over amorphous materials of all sorts, they were 1% high and 2% for 50 bond lengths, and 1% high and 13% for 53 coordination numbers. No formation energy or thermal conductivity was compared.", "properties": {"density": {"bar": "met", "least_change_taken_as_resolved": "12%"}, "Young's modulus": {"bar": "missed, with an error in a change of 21% (23% among films), against a bar of 11% and 64% for predicting no change", "least_change_taken_as_resolved": "26%"}, "refractive index": {"bar": "missed, with an error in a change of 4.1% among films, against a bar of 3.5% and 19% for predicting no change", "least_change_taken_as_resolved": "7%"}, "dielectric constant κ": {"bar": "missed, with an error in a change of 37% (45% among films), against a bar of 15% and 90% for predicting no change", "least_change_taken_as_resolved": "57%"}, "mean bond length": {"bar": "missed, with an error in a change of 2.7% among films, against a bar of 2% and 22% for predicting no change", "least_change_taken_as_resolved": "4%"}, "mean coordination number": {"bar": "missed, with an error in a change of 13% (15% among films), against a bar of 10% and 69% for predicting no change", "least_change_taken_as_resolved": "17%"}}}, "atoms_in_the_cell": {"Al": 16, "O": 55, "Zn": 31}, "density_g_per_cm3": 4.522, "youngs_modulus_gpa": 102.754, "mean_coordination": 4.106, "mean_bond_length_angstrom": 1.907, "formation_energy_ev_per_atom": -2.196, "static_dielectric_constant": 11.443, "refractive_index": 1.849, "bulk_modulus_gpa": 100.811, "shear_modulus_gpa": 38.626, "electronic_dielectric_constant": 3.311, "hse06_gap_between_levels_at_gamma_ev": 3.105, "failures": [], "structure_from_the_learned_potential": {"cubic_cell_side_angstrom": 10.699, "positions_angstrom": {"Al": [[0.413, 8.779, 5.819], [5.683, 2.417, 10.519], [0.948, 6.772, 3.535], [1.946, 1.781, 2.307], [5.666, 5.952, 5.06], [1.424, 9.422, 8.604], [7.674, 8.692, 2.065], [0.06, 0.98, 4.661], [6.473, 9.398, 7.309], [2.15, 2.52, 6.655], [9.415, 3.189, 2.959], [0.061, 6.0, 6.334], [1.918, 3.953, 3.899], [2.154, 6.47, 8.854], [2.835, 0.927, 10.613], [7.535, 1.639, 8.106]], "O": [[3.11, 2.804, 3.219], [9.115, 1.798, 7.423], [7.038, 10.662, 8.366], [0.575, 6.864, 1.809], [6.078, 1.926, 3.941], [1.017, 1.371, 6.037], [7.266, 6.493, 5.403], [4.902, 4.834, 6.158], [3.893, 6.378, 8.663], [9.624, 5.158, 7.358], [10.125, 10.171, 5.448], [3.141, 8.303, 2.132], [5.881, 3.468, 1.247], [7.893, 9.054, 0.324], [2.277, 5.598, 3.41], [0.229, 9.751, 0.738], [3.037, 0.372, 1.613], [2.069, 3.94, 5.619], [9.177, 1.667, 4.366], [8.35, 10.116, 2.857], [1.35, 5.37, 9.949], [8.333, 7.15, 2.562], [6.363, 6.336, 0.313], [1.422, 3.055, 8.111], [7.302, 2.232, 9.735], [3.93, 10.178, 4.565], [8.858, 4.473, 1.601], [9.002, 1.864, 1.765], [4.983, 9.111, 10.458], [10.414, 9.726, 8.533], [0.555, 3.127, 3.102], [4.386, 1.314, 9.908], [1.264, 8.293, 4.342], [5.928, 8.773, 2.445], [1.792, 2.209, 0.578], [4.488, 7.353, 4.954], [1.617, 6.214, 7.169], [5.518, 5.308, 3.39], [9.359, 7.022, 10.105], [6.099, 0.816, 0.994], [3.828, 5.92, 1.009], [10.587, 5.824, 4.576], [6.809, 9.699, 5.614], [4.673, 9.462, 7.476], [3.811, 1.869, 6.718], [10.026, 7.601, 6.471], [6.602, 2.339, 6.794], [1.888, 8.05, 9.597], [0.98, 0.518, 3.216], [5.089, 3.679, 9.313], [7.004, 7.887, 8.056], [8.33, 4.047, 4.08], [9.957, 3.621, 9.718], [1.793, 9.117, 6.888], [2.304, 0.095, 9.168]], "Zn": [[9.486, 6.286, 1.238], [10.178, 3.302, 7.766], [3.939, 6.545, 3.018], [4.01, 0.534, 8.159], [2.435, 9.716, 3.326], [7.55, 2.75, 5.202], [5.546, 8.968, 4.32], [6.611, 10.332, 10.239], [4.754, 10.195, 1.554], [1.624, 8.497, 0.926], [10.021, 5.478, 9.316], [4.941, 7.601, 1.0], [6.892, 5.087, 1.782], [8.633, 3.002, 0.2], [1.982, 5.776, 1.035], [7.427, 7.406, 9.88], [8.576, 5.952, 4.101], [4.724, 1.193, 5.095], [9.685, 9.02, 10.161], [10.376, 0.449, 7.322], [9.978, 0.157, 1.905], [5.177, 3.445, 7.462], [3.472, 8.83, 5.976], [8.251, 6.942, 6.949], [8.308, 10.467, 4.764], [5.004, 3.343, 2.949], [3.176, 5.405, 6.463], [1.188, 3.386, 9.963], [7.232, 1.206, 2.474], [4.86, 5.296, 10.16], [4.433, 8.158, 8.94]]}}, "structure_relaxed_by_dft": {"cubic_cell_side_angstrom": 10.702, "positions_angstrom": {"Al": [[0.413, 8.784, 5.819], [5.693, 2.414, 10.522], [0.941, 6.774, 3.537], [1.946, 1.786, 2.309], [5.667, 5.954, 5.064], [1.427, 9.42, 8.609], [7.676, 8.702, 2.064], [0.062, 0.982, 4.665], [6.47, 9.404, 7.304], [2.157, 2.519, 6.659], [9.421, 3.191, 2.958], [0.055, 6.006, 6.348], [1.922, 3.95, 3.905], [2.161, 6.466, 8.874], [2.831, 0.927, 10.616], [7.536, 1.637, 8.099]], "O": [[3.113, 2.799, 3.225], [9.118, 1.794, 7.414], [7.04, 10.664, 8.36], [0.568, 6.873, 1.813], [6.08, 1.921, 3.941], [1.018, 1.376, 6.04], [7.268, 6.504, 5.401], [4.91, 4.834, 6.161], [3.897, 6.361, 8.656], [9.612, 5.161, 7.359], [10.132, 10.178, 5.446], [3.144, 8.302, 2.138], [5.874, 3.477, 1.241], [7.903, 9.062, 0.327], [2.266, 5.591, 3.389], [0.237, 9.757, 0.746], [3.041, 0.374, 1.614], [2.093, 3.942, 5.624], [9.188, 1.678, 4.358], [8.342, 10.128, 2.859], [1.354, 5.367, 9.97], [8.342, 7.168, 2.568], [6.364, 6.343, 0.327], [1.428, 3.059, 8.112], [7.307, 2.228, 9.729], [3.934, 10.179, 4.562], [8.864, 4.48, 1.602], [9.008, 1.871, 1.763], [4.988, 9.112, 10.451], [10.419, 9.722, 8.537], [0.559, 3.137, 3.094], [4.385, 1.32, 9.916], [1.263, 8.294, 4.345], [5.928, 8.78, 2.431], [1.794, 2.211, 0.582], [4.485, 7.353, 4.963], [1.605, 6.211, 7.194], [5.52, 5.315, 3.393], [9.354, 7.024, 10.1], [6.106, 0.824, 0.982], [3.822, 5.93, 1.013], [10.596, 5.826, 4.59], [6.805, 9.709, 5.613], [4.677, 9.462, 7.475], [3.811, 1.86, 6.722], [10.028, 7.609, 6.478], [6.601, 2.329, 6.786], [1.886, 8.049, 9.605], [0.984, 0.525, 3.22], [5.109, 3.678, 9.311], [6.983, 7.889, 8.063], [8.332, 4.054, 4.072], [9.957, 3.623, 9.713], [1.791, 9.122, 6.892], [2.3, 0.093, 9.172]], "Zn": [[9.485, 6.296, 1.233], [10.18, 3.303, 7.761], [3.934, 6.554, 3.027], [4.011, 0.529, 8.165], [2.434, 9.727, 3.323], [7.554, 2.754, 5.197], [5.55, 8.969, 4.31], [6.617, 10.334, 10.235], [4.762, 10.211, 1.549], [1.627, 8.491, 0.923], [10.036, 5.484, 9.316], [4.926, 7.607, 0.996], [6.896, 5.09, 1.798], [8.634, 3.01, 0.196], [1.973, 5.755, 1.062], [7.421, 7.414, 9.888], [8.58, 5.958, 4.095], [4.727, 1.191, 5.099], [9.697, 9.02, 10.169], [10.386, 0.445, 7.328], [9.977, 0.159, 1.906], [5.179, 3.442, 7.459], [3.47, 8.835, 5.976], [8.249, 6.958, 6.952], [8.31, 10.477, 4.769], [5.006, 3.345, 2.956], [3.181, 5.411, 6.491], [1.183, 3.377, 9.967], [7.234, 1.204, 2.467], [4.867, 5.273, 10.197], [4.475, 8.133, 8.927]]}}, "run_times": ["melt and quench on the learned potential PET-MAD-S 1.6 (with VASP's single points, to correct its pressure), 6 runs (102 atoms): 3,200 to 4,021 s each on 16 vCPUs (AMD EPYC).", "r²SCAN+rVV10 relaxation in VASP, 6 runs (102 atoms): 488 to 2,297 s each on 16 vCPUs (AMD EPYC, Intel Xeon).", "r²SCAN response to a field in VASP, 4 runs (102 atoms): 940 to 2,223 s each on 16 vCPUs (AMD EPYC, Intel Xeon).", "r²SCAN+rVV10 force constants in VASP, 4 runs (102 atoms): 1,220 to 1,595 s each on 16 vCPUs (AMD EPYC, Intel Xeon).", "r²SCAN+rVV10 elastic constants in VASP, 6 runs (102 atoms): 1,533 to 2,705 s each on 16 vCPUs (AMD EPYC).", "HSE06 levels in VASP, 4 runs (102 atoms): 172 to 358 s each on 16 vCPUs (AMD EPYC, Intel Xeon).", "r²SCAN optical spectrum in VASP, 4 runs (102 atoms): 875 to 1,266 s each on 16 vCPUs (AMD EPYC, Intel Xeon)."]}